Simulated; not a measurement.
{"step": "Zr(CH3)* → Zr(CH2)* + H*", "face": "ZrSi₂(021)", "about": "Part of a network of reactions for the thermal atomic layer deposition of ZrSi2 on itself. The slab was cut from the crystal at rev-vdW-DF2's lattice (a = 3.698, b = 14.789, c = 3.674 Å), and is 8.9 Å thick, with its lowest 56% of atoms held and Si outermost. In rev-vdW-DF2 it had the lowest surface energy, by only 2.8%, of 36 endings of 9 low-index faces that aren't polar, each in its smallest cell, at chemical potentials midway between those of the film's equilibria with its two neighbouring solids. In rev-vdW-DF2's tests of this slab with Cl, CO and an adatom, a finer k-mesh than the energies' moved an energy of adsorption by up to 0.02 eV (1.3%), a wider cell (where the site was the same) by 0.03 eV (2.3%), and more held layers by 0.10 eV (7.1%), where the percentages are of those energies' mean size. By rev-vdW-DF2's static energies this ending would take up more Si even at the film's Si-poor limit, so a lone fragment here binds to a face that would probably be partly covered.", "method": "Plane-wave PAW DFT in our DFT code. rev-vdW-DF2 made the structures and vibrations, from starts that learned potentials proposed, and r²SCAN+rVV10, optB88-vdW and RPBE are single points on those structures. optB88-vdW is close kin to rev-vdW-DF2, so their agreement shows little, and RPBE has no dispersion, so it binds large fragments too weakly. A star marks what is adsorbed. Each fragment is alone in its cell on a clean face, where a film that grows is crowded and rough. Energies are electronic, with no zero-point energy unless they say so. The slab is Zr18Si36, with its lowest 30 atoms held, in a cell of 0.92 nm² by 25 Å, with a dipole correction. Its k-mesh is 2×2 shifted for structures and 3×3 for energies, which are extrapolated from a Gaussian smearing of 0.2 eV. Each energy had a search for lower electronic states. rev-vdW-DF2's also tested for a magnet, and the other methods have spin only where it found one. Wavenumbers are with the slab held still, so by the reduced mass the stretch of a bond to one of its atoms is too low, by up to about half where that atom is much the lighter. Reactants and products are each at their lowest found, and apart, from runs that aren't among those timed here. Atoms count as bonded within 1.22 times the sum of their covalent radii plus 0.1 Å, and hollows of different stacking aren't told apart.", "search": "The learned potential PET-MAD began 18 scans and 40 guesses with the bonds half made, and refined the lowest, which it also tried at 24 other places. Another learned potential climbed from 32 copies of the lowest tops. DFT tried 3 of the lowest paths, and a lower one may exist. Moves between sites and conformers are taken to be faster than the step. One calculator jumped between all these structures, which is the likely cause of any warning on its trajectory's energy.", "known_errors": ["Against 15 barriers of small molecules on Ru, Rh, Ir and NiAl, derived from measurements (three are those of functionals that match molecular beams, one of them RPBE), the mean absolute error was 0.41 eV (46% of the mean size) in rev-vdW-DF2, 0.50 (55%) in r²SCAN+rVV10, 0.35 (39%) in optB88-vdW and 0.16 (18%) in RPBE. On average rev-vdW-DF2 put the 7 from the gas 0.56 eV (77%) too low, the 5 splittings on the surface 0.29 eV (31%) too low and the 3 recombinations 0.28 eV (22%) too high. In rev-vdW-DF2, 29 differences between them of over 0.2 eV (0.87 on average) were 58% off, and 86% had the right sign. So rev-vdW-DF2 missed our pass mark (0.2 eV and 25%, with differences under 50% off and 85% right in sign). RPBE met it. Trends between faces are barely tested. No measured case had a halogen, a precursor or a large ligand, or was on Mo or a silicide.", "In all 26 whole reactions that were checked against tabulated enthalpies (of metal halides, carbonyls and RuO₄), all four methods put the way from the gaseous precursor to the film too far uphill, by a mean 1.6 to 1.9 eV a molecule (47% to 57% of the mean size). Their spread doesn't show this error, and how it's shared among the steps is unknown.", "A random 162 steps were searched again on PET-MAD alone, about three times as hard and from another seed. In rev-vdW-DF2 its top was over 0.1 eV lower (about 14% of a typical barrier) in 24, and that much higher in 11. Only 10 of the lower ones were converged saddles that lead to the products, and those were at most 0.5 eV lower.", "As a test of the program alone, VASP made r²SCAN+rVV10 single points on the same structures for 1099 steps of smaller fragments without spin. Its barriers differed from our DFT code's by a mean 0.004 eV (0.6% of their mean size), and by at most 0.03."], "outcome": "The top is a saddle that was converged on DFT's forces, with a negative curvature along its mode. DFT relaxations from its two sides gave the structures before and after it. Those could stop at 0.05 eV/Å, so either may be a shelf and no true minimum.", "top_above_the_reactants_eV": {"rev-vdW-DF2": 1.01, "r²SCAN+rVV10": 1.11, "optB88-vdW": 1.13, "RPBE": 1.35, "range": "0.34 eV, 30% of their mean size (0.12 eV without RPBE)"}, "reaction_energy_eV": {"rev-vdW-DF2": -0.13, "r²SCAN+rVV10": -0.18, "optB88-vdW": -0.01, "RPBE": 0.35, "range": "0.53 eV, 316% of their mean size (0.17 eV without RPBE)", "signs": "differ, but only by RPBE's"}, "rates": {"about": "By transition-state theory, at kT/h over the highest in free energy of the top and the two sides, with no tunnelling, diffusion or count of equivalent paths. Where two fragments meet, a constant is per site, and is to be multiplied by both coverages. The adsorbate's atoms vibrate harmonically on a rigid slab, with imaginary modes and those under 50 cm⁻¹ raised to that, which understates the entropy of what is loosely bound.", "°C": [200, 300, 400], "forward": {"rev-vdW-DF2_zero_point_change_to_the_top_eV": -0.08, "rev-vdW-DF2_prefactor_over_the_top_at_300_°C_per_s": "1.5e+11", "log10_rate_constant_per_s": {"rev-vdW-DF2": [1.3, 3.0, 4.2], "r²SCAN+rVV10": [0.3, 2.1, 3.5], "optB88-vdW": [0.1, 2.0, 3.3], "RPBE": [-2.2, 0.1, 1.7], "range": [3.5, 2.9, 2.5], "range_without_RPBE": [1.2, 1.0, 0.9]}}, "backward": {"rev-vdW-DF2_zero_point_change_to_the_top_eV": 0.0, "rev-vdW-DF2_prefactor_over_the_top_at_300_°C_per_s": "1.4e+13", "log10_rate_constant_per_s": {"rev-vdW-DF2": [0.9, 3.1, 4.6], "r²SCAN+rVV10": [-0.7, 1.8, 3.5], "optB88-vdW": [1.0, 3.2, 4.7], "RPBE": [2.5, 4.4, 5.7], "range": [3.2, 2.6, 2.2], "range_without_RPBE": [1.7, 1.4, 1.2]}}}, "in_rev-vdW-DF2": {"apart": {"Zr(CH3)*": "Zr to 4 Si and 2 Zr", "Zr(CH2)*": "Zr to 3 Si and 3 Zr; C to 1 Si and 2 Zr; H to 1 Zr", "H*": "H to 1 Si and 1 Zr"}, "along_the_path": {"before": {"eV_against_the_top_on_the_structures_mesh": -0.77, "parting_C2–H3_Å": 1.12, "bonded": "Zr to 4 Si and 3 Zr; C to 1 Si"}, "top": {"eV_against_the_top_on_the_structures_mesh": 0.0, "parting_C2–H3_Å": 1.56, "bonded": "Zr to 4 Si and 2 Zr; C to 1 Si; H to 1 Zr"}, "after": {"eV_against_the_top_on_the_structures_mesh": -0.71, "parting_C2–H3_Å": 2.6, "bonded": "Zr to 4 Si and 2 Zr; C to 1 Si; H to 1 Zr"}}, "at_the_top": {"bonds_to_the_slab_Å": {"Zr1–Si(s)": [2.69, 2.69, 2.76, 3.03], "Zr1–Zr(s)": [2.95, 3.05], "C2–Si(s)": [1.95], "H3–Zr(s)": [2.27]}, "own_bonds_Å": {"Zr1–C2": 2.27, "Zr1–H3": 1.94, "C2–H4": 1.12, "C2–H5": 1.1}, "bader_charge_e": 0.12, "bader_charges_e": {"Zr1": 1.2, "C2": -0.91, "H3": -0.24, "H4": 0.0, "H5": 0.06}, "work_function_eV": {"clean": 4.95, "with_it": 4.1}, "d_band_centre_of_the_bonded_atoms_when_clean_eV": 1.31, "largest_move_of_a_slab_atom_Å": 0.25, "wavenumbers_cm-1": "1085i 122 146 155 174 309 491 639 703 819 882 1327 1500 2748 3009", "structure_Å": "Zr1 0.00 0.00 0.68; C2 -0.47 -2.10 1.38; H3 -1.58 -1.08 1.00; H4 0.27 -2.09 2.22; H5 -1.26 -2.83 1.61; Si(s) 0.52 -0.23 -2.02; Zr(s) 0.01 2.42 -1.17; Zr(s) -2.16 -0.79 -1.17; Si(s) 0.22 -2.44 -0.41; Si(s) 2.30 0.94 -0.34; Si(s) -2.41 1.74 0.06"}}, "run_times": ["a search for a fragment's poses with the learned potential PET-MAD (59 atoms): 128 s on 16 vCPUs (AMD EPYC).", "a search for a step's saddles with the learned potential PET-MAD (59 atoms): 476 s on 16 vCPUs (Intel Xeon).", "rev-vdW-DF2 search for a saddle and its ends in our DFT code, with the learned potential PET-MAD choosing the steps, 2 runs (59 atoms): 219 to 434 s each on 16 vCPUs (AMD EPYC).", "rev-vdW-DF2 relaxation of a slab in our DFT code (54 atoms): 18 s on 16 vCPUs (AMD EPYC).", "rev-vdW-DF2 single point on a slab in our DFT code, with a search for lower electronic states, 3 runs (54 to 59 atoms): 11 to 196 s each on 16 vCPUs (AMD EPYC).", "r²SCAN+rVV10 single point on a slab in our DFT code, with a search for lower electronic states, 2 runs (54 to 59 atoms): 105 to 138 s each on 16 vCPUs (Intel Xeon).", "optB88-vdW single point on a slab in our DFT code, with a search for lower electronic states, 2 runs (54 to 59 atoms): 22 to 50 s each on 16 vCPUs (AMD EPYC, Intel Xeon).", "RPBE single point on a slab in our DFT code, with a search for lower electronic states, 2 runs (54 to 59 atoms): 16 to 36 s each on 16 vCPUs (AMD EPYC, Intel Xeon).", "searches for saddles and their ends with a learned potential, and not DFT (59 atoms): 19 s on one shared H100.", "rev-vdW-DF2 force constants of an adsorbate by finite differences in our DFT code (59 atoms): 234 s on 16 vCPUs (AMD EPYC)."]}